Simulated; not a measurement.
{"formula": "BaZnSn2F8", "space_group": "P-1", "property": "spin–orbit splittings at the band edges", "method": {"name": "r²SCAN with spin–orbit coupling", "program": "dft", "known_error": "In our tests on 11 semiconductors with no atom heavier than tellurium, r²SCAN's split-off energies were typically 5% under the measured ones (in Carrier and Wei, arXiv:cond-mat/0403409), while its gaps are usually too narrow, and its spin splittings have had only one test against measurement (Sakano et al., arXiv:1205.3005)."}, "notes": ["The bands, and so the gap, were made self-consistent with spin–orbit coupling, with no atom moved.", "The crystal has an inversion, which with time reversal keeps every level twofold, so no band's spins are split.", "Coordinates of k are in the reciprocal axes of the conventional cell.", "The remaining notes are on the crystal's structure and ground state.", "The gap of a halide in r²SCAN+rVV10 is typically 25 to 35% too narrow, by our tests."], "caution": "The crystal's structure or ground state is in some doubt; see the notes after the results.", "structure": {"cell": {"a": 4.446, "b": 6.038, "c": 7.099, "alpha": 93.69, "beta": 75.26, "gamma": 91.35}, "sites": [["Ba", "1a", 0, 0, 0], ["Zn", "1b", 0, 0, 0.5], ["Sn", "2i", 0.3939, 0.5768, 0.2871], ["F", "2i", 0.0586, 0.766, 0.6608], ["F", "2i", 0.0573, 0.2865, 0.7211], ["F", "2i", 0.4212, 0.9409, 0.3227], ["F", "2i", 0.4898, 0.2873, 1.0001]], "relaxed_in": "r²SCAN+rVV10", "starting_structure": "a calculated one from the Alexandria database"}, "values": {"r²SCAN_gap_without_the_coupling_eV": 3.91, "r²SCAN_gap_with_the_coupling_eV": 3.89, "valence_top_at": "near k = (0.47, 0.36, 0.03)", "conduction_bottom_at": "zone-boundary point k = (0, 0.5, 0)", "valence_spin_splitting_meV": 0, "valence_spin_splitting_coefficient_α_eV_Å": 0, "conduction_spin_splitting_meV": 0, "conduction_spin_splitting_coefficient_α_eV_Å": 0}, "ground_state": {"method": "r²SCAN+rVV10", "program": "dft", "energy_above_hull_meV_per_atom": 72, "magnetic_order": "none"}, "notes_on_the_results": {"notes": ["Without the coupling, neither edge is a threefold level that lies clear of the other bands, so no split-off energy is given.", "The remaining notes are on the crystal's structure and ground state.", "The crystal's relaxation moved far from the starting structure."]}, "run_times": {"this_property": ["r²SCAN single point (12 atoms, 54 k-points): 11 s on 4 vCPUs (AMD EPYC).", "r²SCAN single point (12 atoms, 224 k-points): 10 s on 16 vCPUs (AMD EPYC).", "r²SCAN single point with band energies (12 atoms, 54 k-points, bands at 195 k-points): 9 s on 16 vCPUs (AMD EPYC).", "r²SCAN single point with band energies (12 atoms, 54 k-points, bands at 37 k-points): 13 s on 4 vCPUs (AMD EPYC).", "r²SCAN+SOC single point with band energies (12 atoms, 54 k-points, with a search for the band edges over many further k-points): 13 s on 16 vCPUs (AMD EPYC).", "Together these used 10 vCPU-minutes."]}}